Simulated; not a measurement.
{"formula": "K3Pr2DyTe6", "space_group": "C2/m", "property": "orbital make-up of the electronic states", "method": {"name": "r²SCAN+rVV10, with Löwdin's projections of the states", "program": "our DFT code", "known_error": "In our tests on 61 crystals, our DFT code and VASP agreed within 0.05 eV on a centre and 1 point on a share nine times in ten, but another choice of orbitals often changes a share by 10 to 60% of itself, and typically moves a centre by 0.1 eV, or by 0.3 for an early metal's d and 0.7 for a metal's p."}, "notes": ["Our DFT code projects the states on free atoms' orbitals, made orthogonal by Löwdin's method, and our own script averages over energy, so counts and shares are approximate.", "A shell's centre is the mean energy of the middle 80% of its filled states, over all its element's atoms, and its marks are the means around their 10% and 90% points. Its count includes its share of the bonds, so a formally empty shell has one too.", "Energies are from the valence-band top, and states are counted down to −17 eV. A shell may have gaps between its marks, so its centre is a mean and needn't be a level. Weight in a distant band can pull a mark far out, and the centre too.", "The shares of the highest filled and the lowest empty state are means over any states that are degenerate with them. Those within 0.3 eV can differ, since a flatter band nearby can outweigh that state.", "The rest of the states lies in shells that aren't named, such as most elements' outer s, or in no orbital, as between the atoms. Most metals' empty p shells aren't projected on, so their neighbours' counts and shares take in part of that weight.", "The d shells of Pr and Dy are wide enough to take in part of the neighbours' states, so their weight in the filled states can be too high.", "These states are calculated without spin–orbit coupling, which would split Te 5p.", "The remaining notes are on the crystal's structure and ground state.", "Pr and Dy are calculated as trivalent, with their 4f electrons held in the core, so those moments and levels are left out. Their PAW files are pslibrary's, regenerated with an added f projector that was set by agreement with VASP.", "The gap in r²SCAN+rVV10 is typically 20 to 30% too narrow, by our tests.", "With spin–orbit coupling a gap in r²SCAN+rVV10 is usually too narrow, so it needn't be nearer the real one than the gap without.", "The ground state's values with spin–orbit coupling are our DFT code's without it, plus the changes that VASP finds in r²SCAN, since our DFT code can't add it with our PAW files that hold 4f electrons in the core."], "caution": "The crystal's structure or ground state is in some doubt; see the notes after the results.", "structure": {"cell": {"a": 7.901, "b": 13.686, "c": 8.527, "beta": 108.01}, "sites": [["K", "2a", 0, 0, 0], ["K", "4g", 0, 0.3303, 0], ["Pr", "4h", 0, 0.1662, 0.5], ["Dy", "2d", 0, 0.5, 0.5], ["Te", "4i", 0.249, 0, 0.7177], ["Te", "8j", 0.2341, 0.338, 0.7167]], "relaxed_in": "r²SCAN+rVV10", "starting_structure": "a calculated one from the Alexandria database"}, "values": {"filled_shells": {"K 3p": {"electrons_per_atom": 6.0, "centre_eV": -13.66, "lower_mark_eV": -13.7, "upper_mark_eV": -13.6}, "Pr 5d": {"electrons_per_atom": 1.9, "centre_eV": null, "lower_mark_eV": null, "upper_mark_eV": -1.1}, "Dy 5d": {"electrons_per_atom": 1.8, "centre_eV": null, "lower_mark_eV": null, "upper_mark_eV": -1.2}, "Te 5s": {"electrons_per_atom": 1.7, "centre_eV": -9.99, "lower_mark_eV": -10.3, "upper_mark_eV": -9.8}, "Te 5p": {"electrons_per_atom": 4.8, "centre_eV": -1.57, "lower_mark_eV": -2.6, "upper_mark_eV": -0.6}}, "shares_within_0.3_eV_of_the_valence_band_top_percent": {"Te 5p": 95, "Pr 5d": 3, "Dy 5d": 1, "the rest": 2}, "shares_within_0.3_eV_of_the_conduction_band_bottom_percent": {"Pr 5d": 60, "Dy 5d": 19, "Te 5p": 8, "the rest": 12}, "shares_of_the_highest_filled_state_percent": {"Te 5p": 99, "the rest": 1}, "shares_of_the_lowest_empty_state_percent": {"Pr 5d": 59, "Dy 5d": 21, "Te 5p": 6, "the rest": 13}}, "ground_state": {"method": "r²SCAN+rVV10", "program": "our DFT code", "energy_above_hull_meV_per_atom": 3, "magnetic_order_without_4f_moments": "none"}, "notes_on_the_results": {"notes": ["Part of Pr 5d lies far down, among the s bands, which pull its lower mark down to −7.9 eV, and can pull its centre too, which comes out at −2.22 eV, so neither is given as a value.", "Part of Dy 5d lies far down, among the s bands, which pull its lower mark down to −8.5 eV, and can pull its centre too, which comes out at −2.31 eV, so neither is given as a value.", "The highest energy at which K 3p holds most of the states is −13.62 eV, and the next band begins 2.95 eV above that.", "The remaining notes are on the crystal's structure and ground state.", "The ground state's band edges weren't searched for again with spin–orbit coupling, so its gap with that may be too wide."]}, "run_times": {"this_property": ["Our DFT code, r²SCAN+rVV10 single point with density of states (12 atoms, 48 k-points, 567-point k-mesh for the density of states): 3.3 min on 16 vCPUs (Intel Xeon)."]}}